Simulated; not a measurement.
{"material": "amorphous Sb₄₃Si₂₀Te₃₇", "family": "selector and phase-change alloys", "design": {"base": "Sb", "second": "Si", "second_percent": 20, "third": "Te", "third_percent": 37, "fourth": null, "fourth_percent": 0}, "nominal_atomic_percent": {"Sb": 43.0, "Si": 20.0, "Te": 37.0}, "method": "One cell of this glass, which learned potentials quenched from the melt and DFT then relaxed. One cell's values scatter about the glass's. The melts were cooled under a load, which was chosen to bring six trial glasses near their measured densities. So fast a quench leaves more disorder than a real glass has, and the composition may really crystallise or unmix. VASP then calculated the cells in r²SCAN+rVV10 at one k-point, without spin. A cell counts as relaxed if no force is over 0.15 eV/Å. A learned potential proposes how the ions follow a strain or a field, and directions in which it slides are pinned. That can leave one cell's modulus a fifth too high. The moduli are Voigt's averages, an upper bound. Neighbours are counted within 0.4 Å of the sum of their covalent radii but not across four-membered rings, and their means are over the atoms. The mean bond length averages each kind of bond's median. The formation energy is from the elements' crystals and molecules, whose runs had their own cutoff and k-meshes, with no correction. The electrons' responses are plain r²SCAN's. The spectrum is of independent electrons on a finer mesh, with the empty bands raised by HSE06's shift. Tauc's line is fitted where α is 100,000 to 400,000 per cm. The index is at 1550 nm, from that spectrum alone. The index leaves out the defects' absorption, below the Tauc gap or under 0.25 eV in r²SCAN. A nearly gapless cell's index can be a fifth from the others'.", "check_against_measurements": {"summary": "Against measurements on chalcogenide films and glasses, this method's mean error, and its root-mean-square error in a change, were: density 3% low and 4% (32 cases, and 1 with no value); Young's modulus 14% low and 20% (32 cases); index 7% high and 11% (18 cases); dielectric constant κ 4% high and 24% (8 cases, and 2 with no value); Tauc gap 22% low and 29% (27 cases). Over amorphous materials of all sorts, they were 1% high and 2% for 50 bond lengths, and 1% high and 13% for 53 coordination numbers. Between like materials the Tauc gap did no better than predicting no change. There were too few cases to judge dielectric constant κ. No formation energy or thermal conductivity was compared.", "properties": {"density": {"bar": "met", "least_change_taken_as_resolved": "10%"}, "Young's modulus": {"bar": "missed, with an error in a change of 20%, against a bar of 13% and 44% for predicting no change", "least_change_taken_as_resolved": "22%"}, "refractive index": {"bar": "missed, with an error in a change of 11%, against a bar of 3.5% and 22% for predicting no change", "least_change_taken_as_resolved": "13%"}, "mean bond length": {"bar": "missed, with an error in a change of 2.7% among films, against a bar of 2% and 22% for predicting no change", "least_change_taken_as_resolved": "4%"}, "mean coordination number": {"bar": "missed, with an error in a change of 13% (15% among films), against a bar of 10% and 69% for predicting no change", "least_change_taken_as_resolved": "17%"}}, "failed": {"Tauc gap, between like materials": "an error in a change of 29%, against a bar of 9% and 24% for predicting no change"}}, "atoms_in_the_cell": {"Sb": 44, "Si": 20, "Te": 38}, "density_g_per_cm3": 5.256, "youngs_modulus_gpa": 23.836, "mean_coordination": 2.843, "mean_bond_length_angstrom": 2.727, "formation_energy_ev_per_atom": 0.067, "refractive_index": 4.562, "tauc_gap_ev": 0.665, "bulk_modulus_gpa": 16.698, "shear_modulus_gpa": 9.443, "hse06_gap_between_levels_at_gamma_ev": 0.691, "failures": ["It gave no response to a field. Its Born charges missed their sum rule by over 0.1 e an atom, as a stalled run's can, and it is left out."], "structure_from_the_learned_potential": {"cubic_cell_side_angstrom": 14.844, "positions_angstrom": {"Sb": [[12.678, 2.142, 6.259], [0.438, 13.601, 11.058], [12.429, 7.666, 1.933], [9.706, 1.568, 12.003], [14.772, 13.768, 2.632], [0.028, 11.352, 9.288], [14.124, 4.515, 7.069], [0.117, 7.048, 9.302], [2.526, 5.182, 9.802], [5.301, 9.335, 0.195], [3.301, 2.106, 12.592], [11.308, 9.437, 3.905], [1.63, 11.476, 6.865], [10.05, 3.45, 6.442], [6.225, 11.991, 0.876], [5.037, 1.595, 10.158], [12.588, 9.173, 8.588], [7.987, 6.598, 4.997], [11.295, 11.791, 2.227], [5.641, 7.697, 11.079], [10.821, 12.115, 14.177], [1.418, 1.081, 7.908], [7.0, 5.089, 8.348], [8.299, 14.063, 3.02], [2.015, 14.111, 5.736], [1.645, 4.663, 5.383], [13.285, 1.78, 13.663], [10.958, 7.548, 6.82], [7.74, 9.893, 8.886], [5.5, 4.959, 4.739], [1.678, 9.287, 10.379], [4.783, 4.428, 13.377], [1.981, 2.231, 0.6], [11.07, 8.726, 11.07], [3.658, 0.261, 2.015], [11.12, 5.285, 8.517], [4.36, 13.714, 14.375], [5.594, 11.81, 9.123], [8.171, 8.113, 13.488], [0.242, 8.87, 12.869], [11.075, 5.134, 14.285], [2.515, 9.674, 0.975], [11.778, 14.251, 11.881], [9.097, 11.297, 6.733]], "Si": [[14.58, 7.855, 5.076], [7.482, 5.023, 1.459], [12.562, 0.308, 2.692], [10.783, 3.224, 1.221], [12.659, 3.909, 2.421], [9.776, 4.859, 4.288], [11.551, 1.096, 0.71], [13.434, 2.202, 3.761], [5.41, 4.214, 2.197], [5.154, 11.787, 3.217], [9.399, 10.725, 10.729], [5.652, 1.927, 1.788], [7.678, 7.105, 2.464], [10.33, 12.779, 10.155], [8.634, 14.247, 9.4], [7.532, 1.694, 3.174], [11.873, 5.739, 3.613], [8.911, 3.516, 2.553], [12.922, 6.328, 5.622], [5.835, 8.473, 2.598]], "Te": [[1.079, 3.157, 11.157], [2.838, 14.196, 9.689], [9.707, 1.647, 9.191], [1.124, 2.163, 3.666], [2.181, 11.849, 14.117], [0.349, 7.263, 2.726], [11.517, 3.774, 11.842], [6.352, 1.874, 14.21], [4.963, 10.41, 11.553], [3.44, 5.175, 1.004], [10.778, 14.634, 4.457], [8.137, 5.218, 13.851], [0.426, 14.833, 14.622], [7.781, 13.798, 7.071], [6.883, 10.219, 4.132], [8.312, 11.3, 12.957], [3.999, 7.453, 3.913], [13.868, 11.471, 1.236], [9.435, 14.616, 0.225], [13.746, 10.213, 5.233], [6.69, 3.787, 10.824], [6.82, 14.41, 11.208], [5.043, 7.113, 8.322], [13.368, 0.356, 9.684], [2.737, 11.127, 3.391], [14.094, 13.726, 5.528], [11.548, 12.079, 8.031], [3.299, 3.14, 7.185], [14.078, 4.274, 0.326], [6.822, 2.286, 5.491], [13.966, 6.466, 12.063], [12.85, 10.612, 12.318], [9.267, 8.606, 1.201], [5.469, 13.863, 4.508], [3.171, 6.717, 12.221], [1.67, 7.587, 6.645], [8.936, 6.402, 9.983], [4.184, 10.339, 7.226]]}}, "structure_relaxed_by_dft": {"cubic_cell_side_angstrom": 15.04, "positions_angstrom": {"Sb": [[12.427, 2.058, 6.183], [0.434, 13.241, 11.143], [12.576, 7.744, 1.878], [9.993, 1.786, 12.037], [14.854, 14.015, 2.696], [15.022, 11.12, 9.165], [13.978, 4.415, 7.079], [0.368, 6.709, 9.515], [2.886, 5.114, 10.001], [5.099, 9.574, 0.246], [3.434, 2.084, 12.811], [11.461, 9.433, 3.969], [1.759, 11.438, 6.925], [9.974, 3.687, 6.347], [6.26, 12.154, 0.765], [5.109, 1.593, 10.422], [12.693, 8.352, 9.038], [8.072, 6.814, 4.836], [10.958, 11.761, 2.252], [5.811, 7.888, 11.338], [10.978, 12.196, 14.301], [1.409, 0.936, 8.216], [7.196, 5.241, 8.592], [8.359, 14.369, 2.842], [2.123, 14.161, 6.059], [1.429, 4.571, 5.517], [13.496, 1.899, 13.954], [10.963, 7.65, 6.858], [7.987, 10.014, 9.07], [5.584, 5.247, 4.706], [1.83, 9.171, 10.196], [4.919, 4.443, 13.633], [1.941, 2.242, 0.75], [11.188, 8.926, 11.491], [3.748, 0.356, 2.075], [11.445, 5.713, 8.964], [4.395, 14.004, 14.6], [5.794, 11.915, 9.348], [8.187, 8.302, 13.548], [0.529, 9.056, 12.832], [11.191, 5.248, 14.427], [2.418, 10.077, 1.166], [11.879, 14.428, 12.038], [9.278, 11.592, 6.97]], "Si": [[14.693, 7.881, 5.149], [7.543, 5.168, 1.329], [12.618, 0.326, 2.684], [10.871, 3.278, 1.131], [12.701, 3.971, 2.416], [9.825, 5.023, 4.135], [11.665, 1.123, 0.678], [13.396, 2.24, 3.762], [5.504, 4.381, 2.201], [5.381, 12.069, 3.188], [9.576, 10.95, 10.93], [5.735, 2.073, 1.902], [7.722, 7.275, 2.313], [10.409, 13.04, 10.311], [8.667, 14.507, 9.675], [7.716, 1.85, 3.158], [11.969, 5.845, 3.574], [8.99, 3.679, 2.411], [12.947, 6.397, 5.642], [5.88, 8.655, 2.561]], "Te": [[1.285, 3.147, 11.336], [2.866, 14.323, 10.027], [9.794, 1.682, 9.242], [0.892, 2.082, 3.636], [2.203, 12.169, 14.351], [0.25, 7.249, 2.769], [11.763, 4.007, 11.921], [6.621, 1.91, 14.588], [4.867, 10.487, 11.691], [3.481, 5.253, 1.003], [10.875, 14.502, 4.372], [8.286, 5.357, 13.934], [0.402, 0.034, 14.795], [7.729, 13.935, 7.406], [7.022, 10.374, 4.058], [8.374, 11.497, 13.105], [4.125, 7.632, 4.058], [13.587, 11.832, 1.302], [9.688, 14.753, 14.98], [13.886, 10.286, 5.173], [6.786, 3.814, 10.981], [6.933, 14.706, 11.552], [5.213, 7.267, 8.535], [13.706, 0.053, 9.907], [2.923, 11.543, 3.499], [14.408, 13.998, 5.633], [11.622, 12.64, 8.136], [3.136, 3.091, 7.277], [14.237, 4.304, 0.411], [7.493, 2.377, 5.637], [14.409, 6.589, 12.323], [13.264, 10.753, 12.372], [9.405, 8.693, 1.062], [5.945, 14.108, 4.533], [3.359, 6.73, 12.4], [1.631, 7.498, 6.675], [9.085, 6.534, 10.317], [4.403, 10.538, 7.313]]}}, "run_times": ["melt and quench on a learned NEP in LAMMPS, and an anneal on PET-MAD-S 1.6, 6 runs (98 to 102 atoms): 706 to 935 s each on 4 vCPUs (AMD EPYC, Intel Xeon).", "r²SCAN+rVV10 relaxation in VASP, 6 runs (98 to 102 atoms): 685 to 1,227 s each on 16 vCPUs (AMD EPYC, Intel Xeon).", "r²SCAN response to a field in VASP, with no result: 10,847 s on 16 vCPUs (AMD EPYC).", "r²SCAN+rVV10 elastic constants in VASP, 6 runs (98 to 102 atoms): 789 to 2,155 s each on 16 vCPUs (AMD EPYC, Intel Xeon).", "HSE06 levels in VASP, 4 runs (98 to 102 atoms): 169 to 206 s each on 16 vCPUs (AMD EPYC).", "r²SCAN optical spectrum in VASP, 4 runs (98 to 102 atoms): 532 to 1,103 s each on 16 vCPUs (AMD EPYC).", "r²SCAN response to a field in VASP, 3 runs (98 to 102 atoms): 3,504 to 6,150 s each on 16 vCPUs (AMD EPYC, Intel Xeon).", "r²SCAN+rVV10 force constants in VASP (102 atoms): 505 s on 16 vCPUs (AMD EPYC)."]}